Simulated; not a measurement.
{"formula": "PdIn", "space_group": "Pm-3m", "property": "phonon-limited electrical resistivity", "method": {"name": "Harmonic phonons and their coupling to the electrons by linear response in r²SCAN, without spin–orbit coupling, and then the Boltzmann equation, whose result our own script scales to the converged plasma energy", "program": "dft", "known_error": "In our tests it gave 0.35 to 1.6 times the measured resistivities of 37 compounds, and typically 0.85 times."}, "notes": ["The mesh of phonons stands for a supercell 14 Å wide. The electrons' smearing of 0.4 eV, with which the phonons were calculated, can hide a weak charge-density wave. For the sums over the Fermi surface, the phonons and their coupling were interpolated onto a much denser mesh.", "The wire is a square one along an edge of the cubic cell, whose walls scatter every electron diffusely. Wires in other directions may differ: in our two tests on cubic metals, they gave up to 7% more in NiAl, and about twice as much in ReO₃.", "In our tests on 20 superconductors, λ in r²SCAN was typically 1.5 times the value inferred from experiment.", "The remaining notes are on the crystal's structure and ground state.", "A real form can lie above another if it is made at high pressure or temperature. DFT can also misrank two forms, as r²SCAN puts rutile above anatase, and hcp Co above bcc."], "caution": "Some of these results are doubtful; see the notes after them.", "structure": {"cell": {"a": 3.267}, "sites": [["Pd", "1a", 0, 0, 0], ["In", "1b", 0.5, 0.5, 0.5]], "relaxed_in": "r²SCAN", "starting_structure": "a calculated one from the Materials Project"}, "values": {"resistivity_300K_microohm_cm": 10, "resistivity_rise_300K_percent_per_K": 0.34, "resistivity_77K_microohm_cm": 2.3, "resistivity_of_8nm_wire_along_best_of_three_axes_300K_microohm_cm": 23, "current_weighted_mean_free_path_300K_nm": 9.8, "drude_lifetime_300K_fs": 7.4, "electronic_thermal_conductivity_by_wiedemann_franz_300K_W_per_m_K": 71, "plasma_energy_eV": 8.0, "root_mean_square_fermi_speed_1e6_m_per_s": 1.18, "states_of_both_spins_at_fermi_level_per_eV_per_atom": 0.31, "electron_phonon_coupling_lambda": 0.49, "transport_electron_phonon_coupling": 0.61, "phonon_energy_below_which_half_of_the_transport_coupling_lies_meV": 7.8, "phonon_energy_below_which_half_of_the_resistivity_at_77K_lies_meV": 7.6}, "ground_state": {"method": "r²SCAN", "program": "dft", "energy_above_hull_meV_per_atom": 6, "magnetic_order": "none"}, "notes_on_the_results": {"notes": ["In μΩ cm, the resistivity is 1207 times the transport coupling, λ_tr, over the square of the plasma energy in eV, times 0.99 for how fully 300 K excites the phonons, and times 0.91 for the rest: the current favours the states that scatter least, and the bands change within kT of the Fermi level. The rise with temperature and the value at 77 K are by Ziman's formula, which at 77 K lay 10 to 80% above the full Boltzmann equation in our tests.", "The mean free path isn't scaled to the converged plasma energy, and its convergence with the mesh for the Fermi surface wasn't checked. With an eighth of the points on the mesh for the Fermi surface, the resistivity comes out within 1%, and the wire's differs by under 1%. The full mesh's density of states is within 3% of the converged one. The phonons' own mesh wasn't refined. At q = (0.5, 0, 0) and q = (0.5, 0.5, 0) in the reciprocal axes of the cell that is given, where a distortion would double the primitive cell, the phonons are merely interpolated, so an instability there could be missed.", "The remaining notes are on the crystal's structure and ground state.", "Another structure of this formula, one built by analogy with a form of PdAl, in space group P2_13, lies 6 meV per atom below the crystal."]}, "run_times": {"this_property": ["r²SCAN single point (2 atoms, 256 k-points): 5 s on 4 vCPUs (Intel Xeon Platinum 8488C).", "r²SCAN relaxation, 2 runs (2 atoms, 4 steps): 5 s (2,916 k-points) and 12 s (6,912 k-points) on 4 vCPUs (Intel Xeon).", "r²SCAN DFPT electron–phonon coupling with its ground state, Boltzmann resistivity and Eliashberg equations (2 atoms, 1,458 k-points, 54-point q-mesh, 35,152-point fine k- and q-mesh): 5.0 min on 16 vCPUs (Intel Xeon).", "Together these used 81 vCPU-minutes."]}}